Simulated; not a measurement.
{"formula": "In2Sn3S7", "space_group": "P2_1/m", "property": "infrared spectrum", "method": {"name": "r²SCAN, from the harmonic vibrations at Γ and the Born charges", "program": "dft", "known_error": "In our tests of r²SCAN on 200 measured infrared and Raman lines of 41 crystals, half of the frequencies were within 1.6% and nine in ten within 7%, soft ones worst, but no intensity was compared with a measurement."}, "notes": ["By symmetry, the optical modes are 24Ag + 12Bg, seen in Raman spectra alone; and 11Au + 22Bu, seen in infrared spectra alone.", "Only a few kinds of bond are examined in naming a mode's motion, so it may also stretch others.", "The lines are at their harmonic, transverse frequencies. Stability away from Γ wasn't calculated. Intensities are areas, averaged over directions and for a mole of the formula as it's written. A relative one has the largest as 100, and is null where symmetry forbids the line. Brackets give the direction of the field that is absorbed. Only the main shares of the kinetic energy are given.", "The values leave out spin–orbit coupling."], "values": {"infrared_active_lines": 33, "strongest_line_cm-1": 143, "its_intensity_km_per_mol": 1810, "total_intensity_km_per_mol": 7703, "highest_polar_longitudinal_frequency_cm-1": 320, "lines": [{"frequency_cm-1": 28, "symmetry": "Bu (⊥ b)", "relative_intensity": 10, "raman_active": false, "kinetic_energy": "Sn 68%, In 20%"}, {"frequency_cm-1": 29, "symmetry": "Bg", "relative_intensity": null, "raman_active": true, "kinetic_energy": "Sn 98%"}, {"frequency_cm-1": 29, "symmetry": "Ag", "relative_intensity": null, "raman_active": true, "kinetic_energy": "Sn 84%"}, {"frequency_cm-1": 30, "symmetry": "Au (∥ b)", "relative_intensity": 13, "raman_active": false, "kinetic_energy": "Sn 85%"}, {"frequency_cm-1": 37, "symmetry": "Bu (⊥ b)", "relative_intensity": 3, "raman_active": false, "kinetic_energy": "Sn 45%, In 36%, S 19%"}, {"frequency_cm-1": 40, "symmetry": "Au (∥ b)", "relative_intensity": 2, "raman_active": false, "kinetic_energy": "Sn 39%, In 33%, S 27%"}, {"frequency_cm-1": 43, "symmetry": "Ag", "relative_intensity": null, "raman_active": true, "kinetic_energy": "Sn 74%"}, {"frequency_cm-1": 49, "symmetry": "Bg", "relative_intensity": null, "raman_active": true, "kinetic_energy": "Sn 93%"}, {"frequency_cm-1": 52, "symmetry": "Bu (⊥ b)", "relative_intensity": 2, "raman_active": false, "kinetic_energy": "Sn 63%, S 25%"}, {"frequency_cm-1": 54, "symmetry": "Au (∥ b)", "relative_intensity": 0, "raman_active": false, "kinetic_energy": "Sn 92%"}, {"frequency_cm-1": 59, "symmetry": "Bu (⊥ b)", "relative_intensity": 0, "raman_active": false, "kinetic_energy": "Sn 50%, In 29%, S 20%"}, {"frequency_cm-1": 59, "symmetry": "Au (∥ b)", "relative_intensity": 2, "raman_active": false, "kinetic_energy": "In 73%, S 24%"}, {"frequency_cm-1": 59, "symmetry": "Ag", "relative_intensity": null, "raman_active": true, "kinetic_energy": "Sn 54%, In 33%"}, {"frequency_cm-1": 68, "symmetry": "Ag", "relative_intensity": null, "raman_active": true, "kinetic_energy": "In 78%"}, {"frequency_cm-1": 70, "symmetry": "Bu (⊥ b)", "relative_intensity": 5, "raman_active": false, "kinetic_energy": "In 45%, Sn 38%, S 17%"}, {"frequency_cm-1": 72, "symmetry": "Bg", "relative_intensity": null, "raman_active": true, "kinetic_energy": "Sn 71%, S 18%"}, {"frequency_cm-1": 75, "symmetry": "Bg", "relative_intensity": null, "raman_active": true, "kinetic_energy": "In 69%, S 17%"}, {"frequency_cm-1": 82, "symmetry": "Bg", "relative_intensity": null, "raman_active": true, "kinetic_energy": "In 84%, S 16%"}, {"frequency_cm-1": 95, "symmetry": "Ag", "relative_intensity": null, "raman_active": true, "kinetic_energy": "Sn 75%, S 23%"}, {"frequency_cm-1": 101, "symmetry": "Bu (⊥ b)", "relative_intensity": 21, "raman_active": false, "kinetic_energy": "In 43%, Sn 30%, S 27%"}, {"frequency_cm-1": 101, "symmetry": "Ag", "relative_intensity": null, "raman_active": true, "kinetic_energy": "Sn 41%, In 40%, S 19%"}, {"frequency_cm-1": 107, "symmetry": "Ag", "relative_intensity": null, "raman_active": true, "kinetic_energy": "Sn 74%, S 15%"}, {"frequency_cm-1": 112, "symmetry": "Bu (⊥ b)", "relative_intensity": 3, "raman_active": false, "kinetic_energy": "Sn 73%, S 21%"}, {"frequency_cm-1": 116, "symmetry": "Ag", "relative_intensity": null, "raman_active": true, "kinetic_energy": "In 60%, S 28%"}, {"frequency_cm-1": 124, "symmetry": "Bu (⊥ b)", "relative_intensity": 0, "raman_active": false, "kinetic_energy": "In 44%, Sn 31%, S 25%"}, {"frequency_cm-1": 132, "symmetry": "Ag", "relative_intensity": null, "raman_active": true, "kinetic_energy": "Sn 54%, In 28%, S 17%"}, {"frequency_cm-1": 140, "symmetry": "Bg", "relative_intensity": null, "raman_active": true, "kinetic_energy": "S 96%", "motion": "stretches Sn–S"}, {"frequency_cm-1": 143, "symmetry": "Au (∥ b)", "relative_intensity": 100, "raman_active": false, "kinetic_energy": "S 84%", "motion": "stretches Sn–S"}, {"frequency_cm-1": 153, "symmetry": "Ag", "relative_intensity": null, "raman_active": true, "kinetic_energy": "In 47%, S 30%, Sn 23%"}, {"frequency_cm-1": 154, "symmetry": "Bu (⊥ b)", "relative_intensity": 31, "raman_active": false, "kinetic_energy": "S 72%, Sn 21%", "motion": "stretches Sn–S"}, {"frequency_cm-1": 168, "symmetry": "Ag", "relative_intensity": null, "raman_active": true, "kinetic_energy": "S 83%", "motion": "stretches Sn–S"}, {"frequency_cm-1": 174, "symmetry": "Au (∥ b)", "relative_intensity": 6, "raman_active": false, "kinetic_energy": "S 85%", "motion": "stretches Sn–S"}, {"frequency_cm-1": 176, "symmetry": "Bu (⊥ b)", "relative_intensity": 63, "raman_active": false, "kinetic_energy": "S 81%", "motion": "stretches Sn–S"}, {"frequency_cm-1": 177, "symmetry": "Au (∥ b)", "relative_intensity": 0, "raman_active": false, "kinetic_energy": "S 96%", "motion": "stretches In–S and Sn–S"}, {"frequency_cm-1": 177, "symmetry": "Ag", "relative_intensity": null, "raman_active": true, "kinetic_energy": "S 77%, Sn 17%", "motion": "stretches Sn–S"}, {"frequency_cm-1": 179, "symmetry": "Bg", "relative_intensity": null, "raman_active": true, "kinetic_energy": "S 95%", "motion": "stretches In–S"}, {"frequency_cm-1": 186, "symmetry": "Ag", "relative_intensity": null, "raman_active": true, "kinetic_energy": "S 87%", "motion": "stretches Sn–S"}, {"frequency_cm-1": 187, "symmetry": "Bu (⊥ b)", "relative_intensity": 68, "raman_active": false, "kinetic_energy": "S 79%", "motion": "stretches Sn–S and In–S"}, {"frequency_cm-1": 190, "symmetry": "Au (∥ b)", "relative_intensity": 2, "raman_active": false, "kinetic_energy": "S 97%", "motion": "stretches In–S and Sn–S"}, {"frequency_cm-1": 190, "symmetry": "Ag", "relative_intensity": null, "raman_active": true, "kinetic_energy": "S 84%", "motion": "stretches Sn–S and In–S"}, {"frequency_cm-1": 194, "symmetry": "Bg", "relative_intensity": null, "raman_active": true, "kinetic_energy": "S 98%", "motion": "stretches Sn–S"}, {"frequency_cm-1": 195, "symmetry": "Bu (⊥ b)", "relative_intensity": 2, "raman_active": false, "kinetic_energy": "S 82%", "motion": "stretches In–S and Sn–S"}, {"frequency_cm-1": 201, "symmetry": "Bg", "relative_intensity": null, "raman_active": true, "kinetic_energy": "S 98%", "motion": "stretches Sn–S"}, {"frequency_cm-1": 211, "symmetry": "Au (∥ b)", "relative_intensity": 29, "raman_active": false, "kinetic_energy": "S 75%, In 24%", "motion": "stretches In–S"}, {"frequency_cm-1": 213, "symmetry": "Ag", "relative_intensity": null, "raman_active": true, "kinetic_energy": "S 79%, In 16%", "motion": "stretches In–S"}, {"frequency_cm-1": 218, "symmetry": "Bu (⊥ b)", "relative_intensity": 11, "raman_active": false, "kinetic_energy": "S 90%", "motion": "stretches In–S"}, {"frequency_cm-1": 222, "symmetry": "Au (∥ b)", "relative_intensity": 0, "raman_active": false, "kinetic_energy": "S 81%, In 17%", "motion": "stretches In–S"}, {"frequency_cm-1": 227, "symmetry": "Bu (⊥ b)", "relative_intensity": 4, "raman_active": false, "kinetic_energy": "S 86%", "motion": "stretches In–S"}, {"frequency_cm-1": 227, "symmetry": "Au (∥ b)", "relative_intensity": 11, "raman_active": false, "kinetic_energy": "S 86%", "motion": "stretches Sn–S"}, {"frequency_cm-1": 231, "symmetry": "Bg", "relative_intensity": null, "raman_active": true, "kinetic_energy": "S 84%, In 16%", "motion": "stretches In–S"}, {"frequency_cm-1": 239, "symmetry": "Bg", "relative_intensity": null, "raman_active": true, "kinetic_energy": "S 85%", "motion": "stretches In–S"}, {"frequency_cm-1": 240, "symmetry": "Bu (⊥ b)", "relative_intensity": 6, "raman_active": false, "kinetic_energy": "S 90%", "motion": "stretches Sn–S and In–S"}, {"frequency_cm-1": 240, "symmetry": "Ag", "relative_intensity": null, "raman_active": true, "kinetic_energy": "S 89%", "motion": "stretches In–S and Sn–S"}, {"frequency_cm-1": 242, "symmetry": "Bg", "relative_intensity": null, "raman_active": true, "kinetic_energy": "S 86%", "motion": "stretches Sn–S"}, {"frequency_cm-1": 246, "symmetry": "Ag", "relative_intensity": null, "raman_active": true, "kinetic_energy": "S 91%", "motion": "stretches In–S and Sn–S"}, {"frequency_cm-1": 256, "symmetry": "Bu (⊥ b)", "relative_intensity": 4, "raman_active": false, "kinetic_energy": "S 78%", "motion": "stretches In–S and Sn–S"}, {"frequency_cm-1": 264, "symmetry": "Ag", "relative_intensity": null, "raman_active": true, "kinetic_energy": "S 84%", "motion": "stretches In–S and Sn–S"}, {"frequency_cm-1": 266, "symmetry": "Ag", "relative_intensity": null, "raman_active": true, "kinetic_energy": "S 89%", "motion": "stretches In–S and Sn–S"}, {"frequency_cm-1": 270, "symmetry": "Bu (⊥ b)", "relative_intensity": 16, "raman_active": false, "kinetic_energy": "S 78%, In 19%", "motion": "stretches In–S and Sn–S"}, {"frequency_cm-1": 279, "symmetry": "Bu (⊥ b)", "relative_intensity": 2, "raman_active": false, "kinetic_energy": "S 89%", "motion": "stretches In–S"}, {"frequency_cm-1": 280, "symmetry": "Ag", "relative_intensity": null, "raman_active": true, "kinetic_energy": "S 95%", "motion": "stretches In–S"}, {"frequency_cm-1": 283, "symmetry": "Bu (⊥ b)", "relative_intensity": 4, "raman_active": false, "kinetic_energy": "S 93%", "motion": "stretches Sn–S"}, {"frequency_cm-1": 289, "symmetry": "Bu (⊥ b)", "relative_intensity": 2, "raman_active": false, "kinetic_energy": "S 88%", "motion": "stretches Sn–S and In–S"}, {"frequency_cm-1": 290, "symmetry": "Ag", "relative_intensity": null, "raman_active": true, "kinetic_energy": "S 98%", "motion": "stretches Sn–S"}, {"frequency_cm-1": 292, "symmetry": "Ag", "relative_intensity": null, "raman_active": true, "kinetic_energy": "S 81%, Sn 17%", "motion": "stretches Sn–S"}, {"frequency_cm-1": 303, "symmetry": "Bu (⊥ b)", "relative_intensity": 2, "raman_active": false, "kinetic_energy": "S 76%, Sn 18%", "motion": "stretches Sn–S"}, {"frequency_cm-1": 307, "symmetry": "Ag", "relative_intensity": null, "raman_active": true, "kinetic_energy": "S 94%", "motion": "stretches In–S"}, {"frequency_cm-1": 315, "symmetry": "Bu (⊥ b)", "relative_intensity": 2, "raman_active": false, "kinetic_energy": "S 96%", "motion": "stretches Sn–S and In–S"}, {"frequency_cm-1": 320, "symmetry": "Ag", "relative_intensity": null, "raman_active": true, "kinetic_energy": "S 94%", "motion": "stretches Sn–S and In–S"}]}, "structure": {"cell": {"a": 11.529, "b": 3.791, "c": 13.237, "beta": 105.67}, "sites": [["In", "2e", 0.0193, 0.25, 0.1247], ["In", "2e", 0.9717, 0.25, 0.6095], ["Sn", "2e", 0.302, 0.25, -0.0152], ["Sn", "2e", 0.3414, 0.25, 0.7202], ["Sn", "2e", 0.3894, 0.25, 0.389], ["S", "2e", 0.1053, 0.25, 0.8191], ["S", "2e", 0.1555, 0.25, 0.3275], ["S", "2e", 0.5892, 0.25, 0.734], ["S", "2e", 0.6037, 0.25, 0.1266], ["S", "2e", 0.6195, 0.25, 0.475], ["S", "2e", 0.8603, 0.25, 0.9394], ["S", "2e", 0.8833, 0.25, 0.4104]], "relaxed_in": "r²SCAN", "starting_structure": "a calculated one from the Materials Project"}, "ground_state": {"method": "r²SCAN", "program": "dft", "energy_above_hull_meV_per_atom": 41, "magnetic_order": "none"}, "notes_on_the_results": {"notes": ["The Born charges, as means over directions and each element's atoms, are 3.77 for In, 4.07 for Sn and −2.82 for S. A line's dipole needn't follow from the mean Born charges, since their principal values run from 2.92 to 5.20 for Sn and from −4.89 to −1.41 for S.", "The remaining notes are on the crystal's structure and ground state.", "At its size, the gap in r²SCAN is typically 20 to 40% too narrow, by our tests, and can be under half the real one."]}, "run_times": {"this_property": ["r²SCAN DFPT Γ-point phonons, permittivity and Born charges with their ground state (24 atoms, 72 k-points, further k-points of its own for the field's response): 3.8 min on 16 vCPUs (AMD EPYC).", "r²SCAN DFPT Γ-point phonons with their ground state (24 atoms, 288 k-points): 16 min on 16 vCPUs (Intel Xeon).", "Together these used 5.2 vCPU-hours."]}}